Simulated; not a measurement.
{"formula": "Li8CuN3", "space_group": "C2/m", "property": "spin–orbit splittings at the band edges", "method": {"name": "r²SCAN with spin–orbit coupling", "program": "dft", "known_error": "In our tests on 11 semiconductors with no atom heavier than tellurium, r²SCAN's split-off energies were typically 5% under the measured ones (in Carrier and Wei, arXiv:cond-mat/0403409), while its gaps are usually too narrow, and its spin splittings have had only one test against measurement (Sakano et al., arXiv:1205.3005)."}, "notes": ["The bands, and so the gap, were made self-consistent with spin–orbit coupling, with no atom moved.", "The crystal has an inversion, which with time reversal keeps every level twofold, so no band's spins are split.", "Coordinates of k are in the reciprocal axes of the conventional cell."], "structure": {"cell": {"a": 9.814, "b": 3.625, "c": 7.311, "beta": 98.74}, "sites": [["Li", "4i", 0.0339, 0, 0.3711], ["Li", "4i", 0.3038, 0, 0.9746], ["Li", "4i", 0.3267, 0, 0.3366], ["Li", "4i", 0.3887, 0, 0.7212], ["Cu", "2a", 0, 0, 0], ["N", "2d", 0, 0.5, 0.5], ["N", "4i", 0.1631, 0, 0.1644]], "relaxed_in": "r²SCAN", "starting_structure": "a calculated one from the Alexandria database"}, "values": {"r²SCAN_gap_without_the_coupling_eV": 0.7, "r²SCAN_gap_with_the_coupling_eV": 0.7, "valence_top_at": "zone-boundary point k = (1, 0, −0.5)", "conduction_bottom_at": "zone-boundary point k = (0.5, 0.5, 0)", "valence_spin_splitting_meV": 0, "valence_spin_splitting_coefficient_α_eV_Å": 0, "conduction_spin_splitting_meV": 0, "conduction_spin_splitting_coefficient_α_eV_Å": 0}, "ground_state": {"method": "r²SCAN", "program": "dft", "energy_above_hull_meV_per_atom": 0, "magnetic_order": "none"}, "notes_on_the_results": {"notes": ["Without the coupling, neither edge is a threefold level that lies clear of the other bands, so no split-off energy is given.", "The remaining notes are on the crystal's structure and ground state.", "At its size, the gap in r²SCAN is typically 20 to 40% too narrow, by our tests, and can be under half the real one."]}, "run_times": {"this_property": ["r²SCAN+SOC single point with band energies (12 atoms, 120 k-points, with a search for the band edges over many further k-points): 10 s on 16 vCPUs (Intel Xeon)."]}}